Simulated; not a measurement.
{"formula": "SrAgAlF6", "space_group": "P-31c", "property": "elastic stiffness", "method": {"name": "r²SCAN, from the stresses under strains of about 1% with the atoms relaxed, at 0 K", "program": "dft", "known_error": "In our tests of r²SCAN on semiconductors and insulators without moments, the bulk modulus was typically 6% from the measured one (167 crystals), and the shear modulus 4%, mostly too high (57)."}, "notes": ["The constants are the independent ones, in Voigt's notation, with x along a and y in the plane of a and b.", "The first three moduli are a polycrystal's, as Hill's means of Reuss's and Voigt's bounds, and they give the sound speeds and the Debye temperature. The hydrostatic bulk modulus is a single crystal's, in the limit of zero pressure. The minimum conductivity is Cahill's estimate of what vibrations alone would carry in the same solid fully disordered, at high temperature, and isn't the crystal's.", "An elastically stable crystal can still have unstable vibrations.", "The remaining notes are on the crystal's structure and ground state.", "r²SCAN puts Cu's and Ag's filled d levels too high, so such a compound's gap is typically 1 to 2 eV too narrow, and can close."], "structure": {"cell": {"a": 5.661, "c": 9.487}, "sites": [["Ag", "2c", "1/3", "2/3", 0.25], ["Sr", "2b", 0, 0, 0], ["Al", "2d", "2/3", "1/3", 0.25], ["F", "12i", 0.0791, 0.3972, 0.6395]], "relaxed_in": "r²SCAN", "starting_structure": "a calculated one from the Open Quantum Materials Database"}, "values": {"bulk_modulus_GPa": 62.9, "shear_modulus_GPa": 21.8, "young_modulus_GPa": 58.7, "poisson_ratio": 0.34, "elastically_stable": true, "elastic_constants_GPa": {"C11": 111, "C12": 78.2, "C13": 48.3, "C33": 57.2, "C44": 35.6, "C15": 7.3}, "density_g_per_cm3": 4.24, "hydrostatic_bulk_modulus_GPa": 55.8, "bulk_modulus_bounds_GPa": [55.8, 70.0], "shear_modulus_bounds_GPa": [19.0, 24.6], "universal_anisotropy_index": 1.7, "bulk_over_shear_modulus": 2.88, "young_moduli_along_x_y_z_GPa": [47.2, 47.2, 32.6], "linear_compressibilities_along_x_y_z_per_TPa": [1.44, 1.44, 15.1], "longitudinal_sound_speed_km_per_s": 4.66, "transverse_sound_speed_km_per_s": 2.27, "mean_sound_speed_km_per_s": 2.55, "debye_temperature_K": 310, "minimum_lattice_thermal_conductivity_W_per_m_K": 0.85}, "ground_state": {"method": "r²SCAN", "program": "dft", "energy_above_hull_meV_per_atom": 45, "magnetic_order": "none"}, "run_times": {"this_property": ["r²SCAN relaxation in a fixed cell for the elastic constants, 5 runs (18 atoms, 75 k-points): from 6 s (1 step) to 16 s (4 steps) on 16 vCPUs (AMD EPYC), summing to 64 s."]}}